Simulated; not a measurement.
{"formula": "Ba2MgAs2", "space_group": "Ibam", "property": "spin–orbit splittings at the band edges", "method": {"name": "r²SCAN with spin–orbit coupling", "program": "dft", "known_error": "In our tests on 11 semiconductors with no atom heavier than tellurium, r²SCAN's split-off energies were typically 5% under the measured ones (in Carrier and Wei, arXiv:cond-mat/0403409), while its gaps are usually too narrow, and its spin splittings have had only one test against measurement (Sakano et al., arXiv:1205.3005)."}, "notes": ["The bands, and so the gap, were made self-consistent with spin–orbit coupling, with no atom moved.", "The crystal has an inversion, which with time reversal keeps every level twofold, so no band's spins are split.", "Coordinates of k are in the reciprocal axes of the conventional cell."], "caution": "The crystal's structure or ground state is in some doubt; see the notes after the results.", "values": {"r²SCAN_gap_without_the_coupling_eV": 0.95, "r²SCAN_gap_with_the_coupling_eV": 0.95, "valence_top_at": "zone-boundary point k = (0, 1, 0)", "conduction_bottom_at": "zone-boundary point k = (0, 1, 0)", "valence_spin_splitting_meV": 0, "valence_spin_splitting_coefficient_α_eV_Å": 0, "conduction_spin_splitting_meV": 0, "conduction_spin_splitting_coefficient_α_eV_Å": 0}, "structure": {"cell": {"a": 7.138, "b": 13.41, "c": 6.622}, "sites": [["Ba", "8j", 0.1762, 0.3569, 0], ["Mg", "4a", 0, 0, 0.25], ["As", "8j", 0.2111, 0.1094, 0]], "relaxed_in": "r²SCAN+rVV10", "starting_structure": "a guess, made by putting other elements into another crystal's structure, and relaxing or resizing it with learned potentials"}, "ground_state": {"method": "r²SCAN+rVV10", "program": "dft", "energy_above_hull_meV_per_atom": 0, "magnetic_order": "none"}, "notes_on_the_results": {"notes": ["Without the coupling, neither edge is a threefold level that lies clear of the other bands, so no split-off energy is given.", "The remaining notes are on the crystal's structure and ground state.", "At its size, the gap in r²SCAN+rVV10 is typically 20 to 40% too narrow, by our tests, and can be under half the real one."]}, "run_times": {"this_property": ["r²SCAN single point, 2 runs (10 atoms): 8 s (32 k-points) and 17 s (128 k-points) on 4 vCPUs (AMD EPYC).", "r²SCAN single point with band energies (10 atoms, 75 k-points, bands at 90 k-points): 14 s on 16 vCPUs (AMD EPYC).", "r²SCAN single point with band energies (10 atoms, 75 k-points, bands at 4 k-points): 9 s on 4 vCPUs (AMD EPYC).", "r²SCAN+SOC single point with band energies (10 atoms, 48 k-points, with a search for the band edges over many further k-points): 20 s on 16 vCPUs (AMD EPYC).", "Together these used 11 vCPU-minutes."]}}